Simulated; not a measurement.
{"formula": "Ba2AmZrO6", "space_group": "P4/mmm", "property": "band gap", "method": {"name": "HSE06, without phonons or spin–orbit coupling", "program": "our DFT code", "known_error": "We have no test on such magnets, and in our tests on four magnetic dioxides of actinides HSE06 missed the measured gap by 0.3 eV on average."}, "notes": ["Whether the gap is direct is judged in the zone of the magnetic cell, which is twice as large as the crystal's primitive cell and folds its bands.", "With americium this gap may depend on the code: in our one test, of its diiodide, VASP's was 0.4 eV narrower than our DFT code's.", "Spin–orbit coupling, which is left out, splits a partly filled f shell, and may change this gap markedly.", "The remaining notes are on the crystal's structure and ground state.", "Nearly all the compounds of Am from which the hull is built are copies of like elements' compounds, so a missing competing phase is likelier than usual.", "A partly filled 5f shell has several states in r²SCAN, and a calculation can end in one that is up to 0.1 eV per atom above the lowest, with another gap and another ranking of the magnetic orders. In our tests against measurement, r²SCAN bound trivalent americium too weakly, by about 0.8 eV for each Am atom, and tetravalent by 0.4. So it can make americium divalent where it really isn't.", "r²SCAN puts the filled 5f levels of americium too high and the empty ones too low, so the real gap may be much wider than r²SCAN's, as it was by 1.5 to 2 eV in our tests of three dioxides.", "r²SCAN can choose the wrong magnetic order, or give one to a crystal that really has none."], "caution": "The crystal's structure or ground state is in some doubt; see the notes after the results.", "values": {"band_gap_eV": 2.51, "gap_type": "indirect", "least_direct_gap_eV": 2.62, "band_gap_with_spin_orbit_eV": null}, "structure": {"cell": {"a": 6.107, "c": 4.27}, "sites": [["Ba", "2e", 0, 0.5, 0.5], ["Am", "1a", 0, 0, 0], ["Zr", "1c", 0.5, 0.5, 0], ["O", "1b", 0, 0, 0.5], ["O", "1d", 0.5, 0.5, 0.5], ["O", "4j", 0.2575, 0.2575, 0]], "relaxed_in": "r²SCAN", "starting_structure": "a calculated one, made by putting other elements into a structure from the Materials Project or the Crystallography Open Database, with its cell estimated from like compounds, by learned potentials and a fit to DFT's volumes"}, "ground_state": {"method": "r²SCAN", "program": "our DFT code", "energy_above_hull_meV_per_atom": 37, "band_gap_eV": 0.77, "band_gap_with_spin_orbit_eV": 0.74, "magnetic_order": "antiferromagnetic"}, "notes_on_the_results": {"notes": ["HSE06 with spin–orbit coupling isn't set up here for magnets. The change that the coupling makes in r²SCAN would leave a gap of 2.48 eV, but what it does to this partly filled shell there needn't hold in HSE06.", "The remaining notes are on the crystal's structure and ground state.", "Another structure of this formula, one built by analogy with a form of Ba₂CeZrO₆, in space group Pn-3, lies 7 meV per atom below the crystal.", "The ground state's moments on americium are the spins alone, without the orbital moments that spin–orbit coupling brings. The real moments on americium, and their order, may be quite different, or they may vanish.", "A distortion to a lower symmetry strains the crystal by up to 1.2% and shifts atoms by up to 0.03 Å, which is averaged out in the structure that is given."]}, "run_times": {"this_property": ["Our DFT code, HSE06 single point with band energies, 2 runs (20 atoms, 32 k-points, bands at 1 k-point, spin-polarised): 4.1 to 4.3 min each on 16 vCPUs (Intel Xeon).", "Our DFT code, PBEsol+U single point, 4 runs (20 atoms, 8 k-points, spin-polarised): 17 to 28 s each on 4 vCPUs (Intel Xeon), summing to 91 s.", "Our DFT code, PBEsol+U search for the lowest filling of the orbitals (20 atoms, 8 k-points, spin-polarised, light settings): 71 s on 4 vCPUs (Intel Xeon).", "Together these used 2.4 vCPU-hours."]}}